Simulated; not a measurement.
{"formula": "YCu2ScO2Se2", "space_group": "P4mm", "property": "electronic permittivity and Born charges", "method": {"name": "HSE06 perturbation theory, with the ions held, on the structure from r²SCAN", "program": "dft", "known_error": "In our tests of HSE06 on 19 crystals without moments, the electronic permittivity was typically 2% from the measured one, and at worst 35% too low."}, "notes": ["The indices and the reflectance, at normal incidence, hold well below the gap and above the vibrations, and the polarisability is by Clausius and Mossotti's relation. A single permittivity is a mean over directions, and the single index and the reflectance follow from the mean electronic permittivity. The principal indices are listed lowest first, and the birefringence is their spread.", "Tensors have x along a and y in the plane of a and b, and a Born tensor is that of the atom at its site's listed position, with a row for each direction of the field. An element's sites are numbered in the structure's order.", "The structure's stability wasn't tested in HSE06.", "The remaining notes are on the crystal's structure and ground state.", "r²SCAN puts Cu's and Ag's filled d levels too high, so such a compound's gap is typically 0.6 to 1.1 eV too narrow, and can close."], "caution": "Some of these results are doubtful; see the notes after them.", "structure": {"cell": {"a": 3.777, "c": 8.738}, "sites": [["Y", "1a", 0, 0, 0], ["Cu", "2c", 0.5, 0, 0.3764], ["Sc", "1b", 0.5, 0.5, 0.7583], ["O", "2c", 0.5, 0, 0.8634], ["Se", "1a", 0, 0, 0.5595], ["Se", "1b", 0.5, 0.5, 0.1841]], "relaxed_in": "r²SCAN", "starting_structure": "a calculated one from the Open Quantum Materials Database"}, "values": {"electronic_permittivity": 6.99, "refractive_index": 2.64, "principal_refractive_indices": [2.53, 2.7, 2.7], "birefringence": 0.17, "reflectance_below_the_gap": 0.204, "electronic_polarisability_Å3_per_formula_unit": 19.8, "electronic_permittivity_tensor": [[7.29, 0, 0], [0, 7.29, 0], [0, 0, 6.4]], "born_charges_e": [{"site": "Y", "mean": 4.3, "tensor": [[4.15, 0, 0], [0, 4.15, 0], [0, 0, 4.6]]}, {"site": "Cu", "mean": 0.87, "tensor": [[0.98, 0, 0], [0, 0.91, 0], [0, 0, 0.74]]}, {"site": "Sc", "mean": 4.66, "tensor": [[4.85, 0, 0], [0, 4.85, 0], [0, 0, 4.28]]}, {"site": "O", "mean": -3.11, "tensor": [[-2.76, 0, 0], [0, -3.2, 0], [0, 0, -3.36]]}, {"site": "Se1", "mean": -2.23, "tensor": [[-2.5, 0, 0], [0, -2.5, 0], [0, 0, -1.7]]}, {"site": "Se2", "mean": -2.26, "tensor": [[-2.43, 0, 0], [0, -2.43, 0], [0, 0, -1.93]]}]}, "ground_state": {"method": "r²SCAN", "program": "dft", "energy_above_hull_meV_per_atom": 52, "magnetic_order": "none"}, "notes_on_the_results": {"notes": ["Those differ slightly, which adds to the error of any difference between the runs, and can by itself fail a check.", "The field's first k-mesh was too coarse, so HSE06's response is from a finer one.", "Where the gap without exact exchange is narrow or closed, as it is here, HSE06's electronic permittivity can be far off.", "The remaining notes are on the crystal's structure and ground state.", "In a separate calculation of its elastic constants at 0 K, a strain lowered the structure's energy, so it came out mechanically unstable. These values are for it undistorted."]}, "run_times": {"this_property": ["HSE06 single point (8 atoms, 32 k-points): 11 s on 16 vCPUs (AMD EPYC).", "HSE06 DFPT permittivity and Born charges with their ground state (8 atoms, 32 k-points): 2.3 min on 16 vCPUs (AMD EPYC).", "HSE06 DFPT permittivity and Born charges with their ground state (8 atoms, 128 k-points, further k-points of its own for the field's response): 2.8 min on 16 vCPUs (AMD EPYC).", "Together these used 84 vCPU-minutes."]}}